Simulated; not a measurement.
{"formula": "La2Cu4Sn3Ge", "space_group": "P-4m2", "property": "Bader charges", "method": {"name": "r²SCAN, with Bader's analysis of the density", "program": "our DFT code", "known_error": "In our tests on over 100 crystals, our DFT code's and VASP's mean charges of an element differed by 0.01 e in the median, and by about 0.3 e at most, in perchlorates, where our DFT code's match a calculation with all the electrons."}, "notes": ["Sites are numbered by element in the order of the structure's list, and are given only where an element's atoms differ by 0.05 e or more.", "A Bader charge is not an oxidation state: in a salt it's usually smaller, and in an alloy it also counts how the atoms share the space.", "Our own script averages the atoms' charges, and gives any maximum of the density on a bond between two like atoms of a non-metal or metalloid to those atoms.", "Electrons between the atoms, as in an electride, count as an atom's unless the density has a maximum there.", "The values leave out spin–orbit coupling."], "structure": {"cell": {"a": 4.46, "c": 10.405}, "sites": [["La", "2g", 0, 0.5, 0.2497], ["Cu", "1a", 0, 0, 0], ["Cu", "1b", 0.5, 0.5, 0], ["Cu", "2g", 0, 0.5, 0.6237], ["Sn", "1c", 0.5, 0.5, 0.5], ["Sn", "2g", 0, 0.5, 0.8707], ["Ge", "1d", 0, 0, 0.5]], "relaxed_in": "r²SCAN", "starting_structure": "a calculated one from the Alexandria database"}, "values": {"mean_charges_e": {"La": 1.52, "Cu": -0.39, "Sn": -0.34, "Ge": -0.48}, "charges_of_unlike_sites_e": {"Cu1": -0.36, "Cu2": -0.35, "Cu3": -0.42, "Sn1": -0.17, "Sn2": -0.43}, "mean_basin_volumes_Å3": {"La": 23.0, "Cu": 16.5, "Sn": 24.5, "Ge": 21.4}}, "ground_state": {"method": "r²SCAN", "program": "our DFT code", "energy_above_hull_meV_per_atom": 31, "magnetic_order": "none"}, "run_times": {"this_property": ["Our DFT code, r²SCAN single point with Bader charges (10 atoms, 432 k-points): 62 s on 4 vCPUs (AMD EPYC)."]}}